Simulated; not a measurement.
{"molecule": "PhNHMe", "what": "How N-methylaniline ionises, takes up an electron and breaks into ions, in the gas", "formula": "C7H9N", "smiles": "CNc1ccccc1", "about": "Each species is calculated as one molecule in vacuum, in its lowest form found. Molecules are chosen to fill series, and some have never been made.", "series": ["The ions of the benzenes PhX, in the gas", "Ions by the loss of H from the benzenes PhX, in the gas", "Ions by the loss of CH3 from the benzenes PhX, in the gas", "Ions by the loss of all but Ph from the benzenes PhX, in the gas"], "method": {"program": "PySCF 2.15.1, with density fitting. Our own code converges most of its orbitals, by direct minimisation, moves the atoms, and does some of its sums in a faster order.", "structures": "Relaxed in ωB97X-D3(BJ) and def2-TZVP (def2-SVP on C and H past 12 atoms), with core potentials beyond Kr, and with diffuse s and p functions for an anion. Differences of its forces gave the harmonic vibrations. Hirshfeld's charges and spins rest on spherical, spin-restricted Hartree–Fock atoms in their ground configurations, with fractional fillings.", "search": "A neutral's shapes, conformers and spins were searched with the learned potential OrbMol-v2, and then with DFT. Each ion was relaxed in its likely spins, first in def2-SVP, from the neutral's structure, from forms that the potential proposed and, with up to 8 atoms, from stretched and bent ones. It's the lowest form that any start reached, even if its bonds changed. Other isomers weren't searched for, and may lie lower.", "energies": "Differences of single points on those structures, with all electrons and scalar relativity (X2C), in x2c-TZVPPall with diffuse s, p and d functions (on H, x2c-TZVPall with a diffuse s). Each electronic state is the lowest found in ωB97X-D3(BJ), and the other methods start from it. Open shells are unrestricted, and so is a singlet where that was found to lower it. The main method is ωB97M-V, whose VV10 term is added after convergence, and B2GP-PLYP is a double hybrid. Each species has the spin that is lowest in ωB97M-V, unless all three other functionals put another lower. PBE0, and r²SCAN more so, tend to spread a hole or an extra electron too widely, which makes such ions too stable. An anion counts only if it holds its electron, in ωB97M-V and at its own structure, since the energy of one that doesn't depends on the basis.", "CCSD(T)": "On BHandHLYP's determinant of the same state, in x2c-QZVPPall with diffuse s to f functions (on H, x2c-TZVPPall with diffuse s and p). The empty orbitals are cut to the natural ones with fillings over about 10⁻⁴, and MP2 adds the rest. The valence is correlated, with the outer core of groups 1 to 12 and the filled d shell of groups 13 and 14. It isn't extrapolated to a complete basis.", "shared_terms": "Every method's value includes the same spin–orbit shift, from two-component X2C with Boettger's screening, in a split-valence basis, with 30% exact and 70% non-collinear Slater exchange, whose spin part is scaled where a transition metal's spin would otherwise change. In tests that scaling itself lowered a state by up to 0.14 eV (2% of an ionisation energy), and which states had it isn't recorded. The shift can also miss much of a degenerate level's lowering, which matters most in small radicals of heavy metals. Adiabatic values and thresholds are for 0 K, with the same unscaled zero-point energies. Vertical ones have none. An affinity is positive where the anion lies below the neutral.", "neutrals_whose_search_was_refined_in_PBE0-D3(BJ)_in_dft": ["CH3", "Ph", "NHMe"]}, "checks_against_measurements": ["On 58 measured vertical ionisation energies of main-group molecules (all closed-shell, and mostly halides, hydrides and organics), ωB97M-V is off by a mean of 0.14 eV (1.3%), which passes the limit of 3% that was set beforehand, as do its trends. Its mean signed error is -0.7%, and its largest is 0.64 eV. Its differences between related molecules are 8% off, and 123 of the 123 that are clearly not zero have the right sign. The other methods' mean errors are PBE0-D3(BJ) 2.6% on 58, r²SCAN-D4 3.9% on 58, B2GP-PLYP-D3(BJ) 1.5% on 58, CCSD(T) 0.8% on 57.", "On 34 measured adiabatic ionisation energies of main-group molecules (mostly small hydrides, halides and alkyls, and none of Ga, In, Sn or Zn), ωB97M-V is off by a mean of 0.16 eV (1.6%), which passes the limit of 3% that was set beforehand, as do its trends. Its mean signed error is -1.5%, and its largest is 0.49 eV. Its differences between related molecules are 6% off, and 62 of the 63 that are clearly not zero have the right sign. The other methods' mean errors are PBE0-D3(BJ) 2.0% on 52, r²SCAN-D4 2.6% on 52, B2GP-PLYP-D3(BJ) 1.4% on 52, CCSD(T) 0.7% on 52. Cases that ωB97M-V was probably fitted to don't count for it.", "On 16 measured thresholds of dissociative ionisation (of halomethanes, three hydrides and three carbonyls), ωB97M-V is off by a mean of 0.25 eV (2.1%), which passes the limit of 3% that was set beforehand, as do its trends. Its mean signed error is -2.1%, and its largest is 0.86 eV. Its differences between related molecules are 8% off, and 20 of the 21 that are clearly not zero have the right sign. The other methods' mean errors are PBE0-D3(BJ) 0.8% on 16, r²SCAN-D4 2.1% on 16, B2GP-PLYP-D3(BJ) 4.0% on 16, CCSD(T) 1.0% on 14.", "Vertical affinities and the other thresholds have no check of their own."], "check_of_the_search": "120 of these molecules, of up to 25 atoms, were drawn at random and calculated again from other starts, with twice the search. Of 63 main-group ones, 59 kept their ionisation energies and adiabatic affinity within 0.05 eV (about 0.5% of an ionisation energy), and in 1 a value changed by over 0.2 eV or only one search found the ion. Of 57 with a transition metal, 54 kept their ionisation energies and adiabatic affinity within 0.05 eV (about 0.5% of an ionisation energy), and in none a value changed by over 0.2 eV or only one search found the ion.", "check_in_a_second_code": "Psi4 1.11 repeated ωB97M-V's single points for 56 small molecules drawn at random, from its own first guess and with no search for the electronic state. Of 99 adiabatic ionisation energies and affinities, 88 agree within 0.02 eV (about 0.2% of an ionisation energy, or 1% of an affinity), and 9 differ by over 0.1 eV. In 8 of those Psi4's total energies are the higher, as they would be if it stopped in a higher state. The median difference is 0.3 meV. ", "doubts": ["Some of these results are doubtful; see the notes after them."], "ionisation": {"vertical_ionisation_energy": {"eV": {"ωB97M-V": 7.58, "PBE0-D3(BJ)": 7.47, "r²SCAN-D4": 7.4, "B2GP-PLYP-D3(BJ)": 7.65, "CCSD(T)": 7.67}, "agreement": "They agree on its sign, and span 0.27 eV (4% of ωB97M-V's).", "of_which_eV": {"spin–orbit": 0.0}}, "adiabatic_ionisation_energy": {"eV": {"ωB97M-V": 7.31, "PBE0-D3(BJ)": 7.22, "r²SCAN-D4": 7.16, "B2GP-PLYP-D3(BJ)": 7.4, "CCSD(T)": 7.41}, "agreement": "They agree on its sign, and span 0.25 eV (3% of ωB97M-V's).", "of_which_eV": {"zero-point": 0.01, "spin–orbit": 0.0}}, "the_ion's_relaxation_from_the_neutral's_structure_in_ωB97M-V_eV": -0.28, "the_orbital_that_is_emptied_in_ωB97M-V": {"percent_on": {"C 2p": 61, "N 2p": 33}, "rms_radius_Å": 2.1, "without_that_electron_it_is_a": "doublet"}}, "attachment": {"notes": ["At the neutral's structure, PhNHMe⁻ isn't bound in these calculations, so no vertical affinity is given.", "No form of PhNHMe⁻ was found that holds its electron and lies less than 1 eV above PhNHMe, in ωB97X-D3(BJ) and without zero-point energy."]}, "breaking": {"a_threshold_is": "The least energy that an electron has to bring, for two parts at rest in their lowest forms. An ion can appear later than that, since no barrier or rate of breaking is calculated, and attachment happens only at the molecule's resonances, which aren't calculated either. A negative threshold means that the step gives out energy. To break a bond into neutrals or an ion pair, an electron usually has to excite the molecule first, which can take several eV more than the energy given. Only the breaks that are listed were calculated, and another, such as one within a ligand or the loss of H2 or HX, may need less.", "breaks": [{"parts": [{"species": "C7H8N (SMILES C[N]c1ccccc1)", "spins": {"C7H8N (SMILES C[N]c1ccccc1)": "doublet", "C7H8N⁺ (from the SMILES C[N]c1ccccc1)": "singlet", "C7H8N⁻ (from the SMILES C[N]c1ccccc1)": "singlet"}, "in_ωB97M-V_eV": {"adiabatic ionisation energy": 7.61, "adiabatic electron affinity": 1.52}}, {"species": "H", "name": "hydrogen atom", "spins": {"H": "doublet", "H⁺": "singlet", "H⁻": "singlet"}, "in_ωB97M-V_eV": {"adiabatic ionisation energy": 13.45, "adiabatic electron affinity": 0.76}}], "thresholds": [{"bond dissociation energy at 0 K": "PhNHMe → C7H8N (SMILES C[N]c1ccccc1) + H", "eV": {"ωB97M-V": 3.77, "PBE0-D3(BJ)": 3.65, "r²SCAN-D4": 3.56, "B2GP-PLYP-D3(BJ)": 3.86, "CCSD(T)": 3.77}, "agreement": "They agree on its sign, and span 0.30 eV (8% of ωB97M-V's).", "of_which_eV": {"zero-point": -0.39, "spin–orbit": 0.0}}, {"dissociative ionisation": "e⁻ + PhNHMe → C7H8N⁺ (from the SMILES C[N]c1ccccc1) + H + 2 e⁻", "eV": {"ωB97M-V": 11.38, "PBE0-D3(BJ)": 11.31, "r²SCAN-D4": 11.25, "B2GP-PLYP-D3(BJ)": 11.28, "CCSD(T)": 11.41}, "agreement": "They agree on its sign, and span 0.16 eV (1% of ωB97M-V's).", "of_which_eV": {"zero-point": -0.35, "spin–orbit": 0.0}, "dissociation_energy_of_PhNHMe⁺_into_these_in_ωB97M-V_eV": 4.07}, {"dissociative ionisation": "e⁻ + PhNHMe → C7H8N (SMILES C[N]c1ccccc1) + H⁺ + 2 e⁻", "eV": {"ωB97M-V": 17.22, "PBE0-D3(BJ)": 17.29, "r²SCAN-D4": 17.17, "B2GP-PLYP-D3(BJ)": 17.44, "CCSD(T)": 17.37}, "agreement": "They agree on its sign, and span 0.27 eV (2% of ωB97M-V's).", "of_which_eV": {"zero-point": -0.39, "spin–orbit": 0.0}, "dissociation_energy_of_PhNHMe⁺_into_these_in_ωB97M-V_eV": 9.92}, {"dissociative attachment": "e⁻ + PhNHMe → C7H8N⁻ (from the SMILES C[N]c1ccccc1) + H", "eV": {"ωB97M-V": 2.25, "PBE0-D3(BJ)": 2.18, "r²SCAN-D4": 2.1, "B2GP-PLYP-D3(BJ)": 2.17, "CCSD(T)": 2.17}, "agreement": "They agree on its sign, and span 0.15 eV (7% of ωB97M-V's).", "of_which_eV": {"zero-point": -0.42, "spin–orbit": 0.0}}, {"dissociative attachment": "e⁻ + PhNHMe → C7H8N (SMILES C[N]c1ccccc1) + H⁻", "eV": {"ωB97M-V": 3.01, "PBE0-D3(BJ)": 3.07, "r²SCAN-D4": 2.88, "B2GP-PLYP-D3(BJ)": 3.35, "CCSD(T)": 3.05}, "agreement": "They agree on its sign, and span 0.47 eV (16% of ωB97M-V's).", "of_which_eV": {"zero-point": -0.39, "spin–orbit": 0.0}}, {"ion pair": "e⁻ + PhNHMe → C7H8N⁺ (from the SMILES C[N]c1ccccc1) + H⁻ + e⁻", "eV": {"ωB97M-V": 10.62, "PBE0-D3(BJ)": 10.73, "r²SCAN-D4": 10.57, "B2GP-PLYP-D3(BJ)": 10.77, "CCSD(T)": 10.69}, "agreement": "They agree on its sign, and span 0.20 eV (2% of ωB97M-V's).", "of_which_eV": {"zero-point": -0.35, "spin–orbit": 0.0}}]}, {"parts": [{"species": "C6H6N (SMILES [NH]c1ccccc1)", "spins": {"C6H6N (SMILES [NH]c1ccccc1)": "doublet", "C6H6N⁺ (from the SMILES [NH]c1ccccc1)": "singlet", "C6H6N⁻ (from the SMILES [NH]c1ccccc1)": "singlet"}, "in_ωB97M-V_eV": {"adiabatic ionisation energy": 7.96, "adiabatic electron affinity": 1.56}}, {"species": "CH3", "name": "methyl radical", "spins": {"CH3": "doublet", "CH3⁺": "singlet", "CH3⁻": "singlet"}, "in_ωB97M-V_eV": {"adiabatic ionisation energy": 9.74, "adiabatic electron affinity": 0.05}}], "thresholds": [{"bond dissociation energy at 0 K": "PhNHMe → C6H6N (SMILES [NH]c1ccccc1) + CH3", "eV": {"ωB97M-V": 3.11, "PBE0-D3(BJ)": 3.05, "r²SCAN-D4": 2.76, "B2GP-PLYP-D3(BJ)": 3.19, "CCSD(T)": 3.07}, "agreement": "They agree on its sign, and span 0.43 eV (14% of ωB97M-V's).", "of_which_eV": {"zero-point": -0.33, "spin–orbit": 0.0}}, {"dissociative ionisation": "e⁻ + PhNHMe → C6H6N⁺ (from the SMILES [NH]c1ccccc1) + CH3 + 2 e⁻", "eV": {"ωB97M-V": 11.07, "PBE0-D3(BJ)": 11.13, "r²SCAN-D4": 10.91, "B2GP-PLYP-D3(BJ)": 10.97, "CCSD(T)": 11.03}, "agreement": "They agree on its sign, and span 0.22 eV (2% of ωB97M-V's).", "of_which_eV": {"zero-point": -0.29, "spin–orbit": 0.0}, "dissociation_energy_of_PhNHMe⁺_into_these_in_ωB97M-V_eV": 3.76}, {"dissociative ionisation": "e⁻ + PhNHMe → C6H6N (SMILES [NH]c1ccccc1) + CH3⁺ + 2 e⁻", "eV": {"ωB97M-V": 12.85, "PBE0-D3(BJ)": 13.04, "r²SCAN-D4": 12.92, "B2GP-PLYP-D3(BJ)": 12.97, "CCSD(T)": 12.87}, "agreement": "They agree on its sign, and span 0.19 eV (1% of ωB97M-V's).", "of_which_eV": {"zero-point": -0.29, "spin–orbit": 0.0}, "dissociation_energy_of_PhNHMe⁺_into_these_in_ωB97M-V_eV": 5.54}, {"dissociative attachment": "e⁻ + PhNHMe → C6H6N⁻ (from the SMILES [NH]c1ccccc1) + CH3", "eV": {"ωB97M-V": 1.55, "PBE0-D3(BJ)": 1.54, "r²SCAN-D4": 1.26, "B2GP-PLYP-D3(BJ)": 1.46, "CCSD(T)": 1.44}, "agreement": "They agree on its sign, and span 0.29 eV (19% of ωB97M-V's).", "of_which_eV": {"zero-point": -0.37, "spin–orbit": 0.0}}, {"dissociative attachment": "e⁻ + PhNHMe → C6H6N (SMILES [NH]c1ccccc1) + CH3⁻", "eV": {"ωB97M-V": 3.06, "PBE0-D3(BJ)": 3.12, "r²SCAN-D4": 2.89, "B2GP-PLYP-D3(BJ)": 3.24, "CCSD(T)": 3.01}, "agreement": "They agree on its sign, and span 0.35 eV (11% of ωB97M-V's).", "of_which_eV": {"zero-point": -0.36, "spin–orbit": 0.0}}, {"ion pair": "e⁻ + PhNHMe → C6H6N⁺ (from the SMILES [NH]c1ccccc1) + CH3⁻ + e⁻", "eV": {"ωB97M-V": 11.02, "PBE0-D3(BJ)": 11.21, "r²SCAN-D4": 11.04, "B2GP-PLYP-D3(BJ)": 11.02, "CCSD(T)": 10.97}, "agreement": "They agree on its sign, and span 0.24 eV (2% of ωB97M-V's).", "of_which_eV": {"zero-point": -0.32, "spin–orbit": 0.0}}]}, {"parts": [{"species": "Ph", "name": "phenyl radical", "spins": {"Ph": "doublet", "Ph⁺": "singlet", "Ph⁻": "singlet"}, "in_ωB97M-V_eV": {"adiabatic ionisation energy": 8.08, "adiabatic electron affinity": 1.12}}, {"species": "NHMe", "name": "methylaminyl radical", "spins": {"NHMe": "doublet", "NHMe⁺": "singlet", "NHMe⁻": "singlet"}, "in_ωB97M-V_eV": {"adiabatic ionisation energy, to NHMe⁺ (rearranged)": 5.94, "adiabatic electron affinity": 0.39}, "notes": ["NHMe⁺ has 1 stretched or broken C–H bond (2.00 Å) and 1 new N–H contact at a bonding distance (1.02 Å).", "In the search's def2-SVP, the lowest form with the neutral's bonds is a triplet 3.9 eV higher, which may not be a minimum."]}], "thresholds": [{"bond dissociation energy at 0 K": "PhNHMe → Ph + NHMe", "eV": {"ωB97M-V": 4.3, "PBE0-D3(BJ)": 4.21, "r²SCAN-D4": 3.97, "B2GP-PLYP-D3(BJ)": 4.27, "CCSD(T)": 4.27}, "agreement": "They agree on its sign, and span 0.33 eV (8% of ωB97M-V's).", "of_which_eV": {"zero-point": -0.26, "spin–orbit": 0.0}}, {"dissociative ionisation": "e⁻ + PhNHMe → Ph⁺ + NHMe + 2 e⁻", "eV": {"ωB97M-V": 12.38, "PBE0-D3(BJ)": 12.46, "r²SCAN-D4": 12.21, "B2GP-PLYP-D3(BJ)": 12.43, "CCSD(T)": 12.5}, "agreement": "They agree on its sign, and span 0.29 eV (2% of ωB97M-V's).", "of_which_eV": {"zero-point": -0.32, "spin–orbit": 0.0}, "dissociation_energy_of_PhNHMe⁺_into_these_in_ωB97M-V_eV": 5.07}, {"dissociative ionisation": "e⁻ + PhNHMe → Ph + NHMe⁺ (rearranged) + 2 e⁻", "eV": {"ωB97M-V": 10.24, "PBE0-D3(BJ)": 10.31, "r²SCAN-D4": 10.16, "B2GP-PLYP-D3(BJ)": 10.22, "CCSD(T)": 10.22}, "agreement": "They agree on its sign, and span 0.15 eV (1% of ωB97M-V's).", "of_which_eV": {"zero-point": -0.11, "spin–orbit": 0.0}, "dissociation_energy_of_PhNHMe⁺_into_these_in_ωB97M-V_eV": 2.94}, {"dissociative attachment": "e⁻ + PhNHMe → Ph⁻ + NHMe", "eV": {"ωB97M-V": 3.18, "PBE0-D3(BJ)": 3.29, "r²SCAN-D4": 3.12, "B2GP-PLYP-D3(BJ)": 3.21, "CCSD(T)": 3.15}, "agreement": "They agree on its sign, and span 0.17 eV (5% of ωB97M-V's).", "of_which_eV": {"zero-point": -0.32, "spin–orbit": 0.0}}, {"dissociative attachment": "e⁻ + PhNHMe → Ph + NHMe⁻", "eV": {"ωB97M-V": 3.91, "PBE0-D3(BJ)": 3.94, "r²SCAN-D4": 3.72, "B2GP-PLYP-D3(BJ)": 3.91, "CCSD(T)": 3.83}, "agreement": "They agree on its sign, and span 0.22 eV (6% of ωB97M-V's).", "of_which_eV": {"zero-point": -0.31, "spin–orbit": 0.0}}, {"ion pair": "e⁻ + PhNHMe → Ph⁻ + NHMe⁺ (rearranged) + e⁻", "eV": {"ωB97M-V": 9.12, "PBE0-D3(BJ)": 9.39, "r²SCAN-D4": 9.31, "B2GP-PLYP-D3(BJ)": 9.16, "CCSD(T)": 9.11}, "agreement": "They agree on its sign, and span 0.28 eV (3% of ωB97M-V's).", "of_which_eV": {"zero-point": -0.18, "spin–orbit": 0.0}}]}], "notes": ["In ωB97M-V the lowest dissociative ionisation here is e⁻ + PhNHMe → Ph + NHMe⁺ (rearranged) + 2 e⁻, at 10.24 eV. It's the lowest in the other methods too.", "Of the thresholds given, the lowest whose ion keeps its own bonds is e⁻ + PhNHMe → C6H6N⁺ (from the SMILES [NH]c1ccccc1) + CH3 + 2 e⁻, at 11.07 eV.", "In ωB97M-V the lowest dissociative attachment here is e⁻ + PhNHMe → C6H6N⁻ (from the SMILES [NH]c1ccccc1) + CH3, at 1.55 eV. It's the lowest in the other methods too."]}, "structures": [{"species": "PhNHMe", "spin": "singlet", "starts_relaxed": {"by the learned potential": 24, "by DFT": 1}, "in_ωB97X-D3(BJ)": {"parts": [{"part": "CH3", "count": 1, "distances_Å": {"C–H": [1.099, 1.102, 1.107]}, "Hirshfeld_charge_e": 0.08}, {"part": "NH", "count": 1, "distances_Å": {"C–N": 1.447, "N–H": 1.006}, "Hirshfeld_charge_e": -0.03}, {"part": "C", "count": 1, "distances_Å": {"N–C": 1.391}, "Hirshfeld_charge_e": 0.04}, {"part": "CH", "count": 1, "distances_Å": {"C–C": 1.405, "C–H": 1.091}, "Hirshfeld_charge_e": -0.03}, {"part": "CH", "count": 2, "distances_Å": {"C–C": 1.397, "C–H": 1.094}, "Hirshfeld_charge_e": 0.0}, {"part": "CH", "count": 1, "distances_Å": {"C–C": 1.393, "C–H": 1.093}, "Hirshfeld_charge_e": -0.03}, {"part": "CH", "count": 1, "distances_Å": {"C–C": [1.39, 1.409], "C–H": 1.095}, "Hirshfeld_charge_e": -0.03}], "zero_point_energy_eV": 3.997, "atoms_Å": "C 0.000 0.000 0.000; N 1.056 -0.859 -0.490; C 2.384 -0.634 -0.143; C 2.813 0.581 0.416; C 4.163 0.781 0.714; C 5.108 -0.215 0.475; C 4.682 -1.429 -0.075; C 3.343 -1.639 -0.381; H 0.077 1.006 -0.444; H 0.005 0.110 1.102; H -0.969 -0.420 -0.304; H 0.812 -1.831 -0.581; H 2.095 1.379 0.617; H 4.474 1.737 1.147; H 6.162 -0.051 0.712; H 5.407 -2.226 -0.269; H 3.022 -2.590 -0.818"}}, {"species": "PhNHMe⁺", "spin": "doublet", "⟨S²⟩_in_ωB97M-V": 0.79, "starts_relaxed": {"by the learned potential": 42, "by DFT": 2}, "in_ωB97X-D3(BJ)": {"parts": [{"part": "CH3", "count": 1, "distances_Å": {"C–H": [1.096, 1.1, 1.1]}, "Hirshfeld_charge_e": 0.24, "Hirshfeld_spin": 0.05}, {"part": "NH", "count": 1, "distances_Å": {"C–N": 1.46, "N–H": 1.013}, "Hirshfeld_charge_e": 0.18, "Hirshfeld_spin": 0.32}, {"part": "C", "count": 1, "distances_Å": {"N–C": 1.331}, "Hirshfeld_charge_e": 0.1, "Hirshfeld_spin": 0.08}, {"part": "CH", "count": 1, "distances_Å": {"C–C": 1.435, "C–H": 1.091}, "Hirshfeld_charge_e": 0.08, "Hirshfeld_spin": 0.17}, {"part": "CH", "count": 1, "distances_Å": {"C–C": 1.376, "C–H": 1.093}, "Hirshfeld_charge_e": 0.09, "Hirshfeld_spin": -0.04}, {"part": "CH", "count": 1, "distances_Å": {"C–C": 1.414, "C–H": 1.093}, "Hirshfeld_charge_e": 0.14, "Hirshfeld_spin": 0.29}, {"part": "CH", "count": 1, "distances_Å": {"C–C": 1.412, "C–H": 1.092}, "Hirshfeld_charge_e": 0.09, "Hirshfeld_spin": -0.05}, {"part": "CH", "count": 1, "distances_Å": {"C–C": [1.375, 1.439], "C–H": 1.094}, "Hirshfeld_charge_e": 0.09, "Hirshfeld_spin": 0.18}], "zero_point_energy_eV": 4.004, "atoms_Å": "C 0.000 0.000 0.000; N 0.627 1.185 -0.578; C 1.935 1.413 -0.680; C 2.901 0.463 -0.204; C 4.241 0.746 -0.332; C 4.665 1.958 -0.925; C 3.725 2.900 -1.396; C 2.379 2.643 -1.280; H 0.300 -0.899 -0.559; H 0.289 -0.106 1.056; H -1.088 0.117 -0.064; H 0.008 1.903 -0.937; H 2.573 -0.472 0.253; H 4.984 0.030 0.027; H 5.734 2.167 -1.019; H 4.067 3.832 -1.851; H 1.635 3.361 -1.640"}}], "notes_on_the_results": {"doubts": ["In the reference determinant of B2GP-PLYP-D3(BJ), C7H8N (SMILES C[N]c1ccccc1) is a mixture of spins (⟨S²⟩ is 0.97, against 0.75 for a pure doublet), which makes B2GP-PLYP-D3(BJ) less sure.", "In the reference determinant of B2GP-PLYP-D3(BJ), C6H6N (SMILES [NH]c1ccccc1) is a mixture of spins (⟨S²⟩ is 0.98, against 0.75 for a pure doublet), which makes B2GP-PLYP-D3(BJ) less sure."]}, "run_times": ["search over shapes, conformers and spins, with the learned potential OrbMol-v2, 3 runs (13 to 17 atoms): 23 to 45 s each on 4 vCPUs (AMD EPYC, Intel Xeon).", "ωB97X-D3(BJ) relaxations of a neutral species, with its vibrations, and its single points in four functionals and with spin–orbit coupling, and its ions at that structure, its Hartree–Fock orbitals and its dipole in small fields, in PySCF, 3 runs (13 to 17 atoms): 427 to 741 s each on 8 vCPUs (AMD EPYC).", "CCSD(T) in a quadruple-zeta basis, in PySCF, 15 runs (13 to 17 atoms): 155 to 5,386 s each on 16 vCPUs (AMD EPYC).", "search over the ions' shapes, conformers and spins, with the learned potential OrbMol-v2, 6 runs (4 to 17 atoms): 24 to 167 s each on 4 vCPUs (AMD EPYC).", "ωB97X-D3(BJ) relaxations of a cation, with its vibrations, and its single points in four functionals and with spin–orbit coupling, in PySCF, 3 runs (13 to 17 atoms): 302 to 666 s each on 8 vCPUs (AMD EPYC).", "ωB97X-D3(BJ) relaxations of an anion, in PySCF (17 atoms): 179 s on 8 vCPUs (AMD EPYC).", "ωB97X-D3(BJ) relaxations of an anion, with its vibrations, and its single points in four functionals and with spin–orbit coupling, in PySCF, 2 runs (13 to 16 atoms): 304 to 586 s each on 8 vCPUs (AMD EPYC).", "ωB97X-D3(BJ) relaxations of a neutral species, with its vibrations, and its single points in four functionals and with spin–orbit coupling, and its ions at that structure, its Hartree–Fock orbitals and its dipole in small fields, in PySCF, 4 runs (1 to 11 atoms): 6 to 1,164 s each on 4 vCPUs (AMD EPYC).", "CCSD(T) in a quadruple-zeta basis, in PySCF, 9 runs (1 to 6 atoms): 4 to 38 s each on 4 vCPUs (AMD EPYC).", "ωB97X-D3(BJ) relaxations of a cation, with its vibrations, and its single points in four functionals and with spin–orbit coupling, in PySCF, 4 runs (1 to 11 atoms): 4 to 620 s each on 4 vCPUs (AMD EPYC).", "ωB97X-D3(BJ) relaxations of an anion, with its vibrations, and its single points in four functionals and with spin–orbit coupling, in PySCF, 4 runs (1 to 11 atoms): 4 to 691 s each on 4 vCPUs (AMD EPYC, Intel Xeon).", "CCSD(T) in a quadruple-zeta basis, in PySCF, 6 runs (11 atoms): 66 to 572 s each on 8 vCPUs (AMD EPYC)."]}